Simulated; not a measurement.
{"formula": "SrHfO3", "space_group": "I4/mcm", "property": "point defect", "of": {"defect": "Cl on O's site", "site": ["O", "4a", 0, 0, 0.25]}, "method": {"name": "HSE06 supercell at one k-point, with the atoms held where r²SCAN left them after a search in PBEsol, and corrected for its size", "program": "VASP 6.6.1, with our DFT code for the band gap and the permittivities, and pydefect 0.10.1 for the correction", "known_error": "Twenty donors' levels were 0.13 eV from measured ones on average, but the eight deeper than 0.1 eV were 0.3 off and the worst 1.2."}, "notes": ["Charges from +1 to −1 were calculated, in a supercell of 60 atoms whose images lie 10.0 Å apart. There, at one mean-value k-point, away from Γ, VASP relaxed nine defect structures with PBEsol, and then, with r²SCAN, the best at each charge that the defect held. A relaxation stops, often at its first step in the second functional, once it is predicted to gain under 4 meV more in the first or 8 meV in the second, and that gain is counted. One that runs out of steps may have up to 50 meV left. The size correction (after Kumagai and Oba) uses a static permittivity of 26 to 38 by axis. Of two sites it is on the one that is lowest at a charge of +1, by 0.11 eV in PBEsol. Its other charges were started only there, and on another site its levels may differ.", "Only the nearest neighbours are listed, so longer bonds may be left out.", "The remaining notes are on the crystal's structure and ground state.", "A real form can lie above another if it is made at high pressure or temperature. DFT can also misrank two forms, as r²SCAN puts rutile above anatase, and hcp Co above bcc.", "The gap in r²SCAN is typically 20 to 30% too narrow, by our tests.", "With spin–orbit coupling a gap in r²SCAN is usually too narrow, so it needn't be nearer the real one than the gap without."], "caution": "Some of these results are doubtful; see the notes after them.", "values": {"host_band_gap_eV": 5.72, "stable_charges": [1, 0], "transition_levels": [{"charges": "+1/0", "above_valence_band_eV": 5.72, "below_conduction_band_eV": 0.0, "kind": "shallow donor"}]}, "structure": {"cell": {"a": 5.742, "c": 8.295}, "sites": [["Sr", "4b", 0, 0.5, 0.25], ["Hf", "4c", 0, 0, 0], ["O", "4a", 0, 0, 0.25], ["O", "8h", 0.1958, 0.6958, 0]], "relaxed_in": "r²SCAN", "starting_structure": "a calculated one from the Materials Project"}, "ground_state": {"method": "r²SCAN", "program": "our DFT code", "energy_above_hull_meV_per_atom": 7, "magnetic_order": "none"}, "notes_on_the_results": {"notes": ["The perfect crystal gains by a distortion that a defect or a carrier set off in another calculation, so it is probably unstable at 0 K, and these numbers are for the undistorted form.", "VASP then ran HSE06 on three of the defect's structures and on the perfect cell, with the atoms held. Those are the states that were stable in r²SCAN or might become so, and the hybrid hasn't tested any other charge. The valence-band top is the perfect cell's highest level, moved by r²SCAN's step from its k-point to the true top, and the gap of 5.7 eV is HSE06's by our DFT code. These values leave out spin–orbit coupling, which narrows the ground state's gap by 0.12 eV.", "As the Fermi level rises through the gap, the defect's charge goes from +1 to 0. (+1/0) is shallow: no deeper state of its electron was found, and a hydrogen-like model with a calculated band mass of 0.71 free-electron masses binds it by under 0.01 eV. No negative state was found to be stable in the gap (though the crossing (+1/−1) lies only 0.19 eV inside the conduction band).", "Counting from the valence-band top, the study from r²SCAN's energies, in the same gap, has (+1/0) shallow, under 0.01 eV from the conduction-band bottom by a hydrogen-like model.", "At a charge of +1, it has 2 Hf at 2.47 Å, 3 Sr at 2.83 to 3.17 Å and 3 O at 2.97 to 3.01 Å, where O had 2 Hf at 2.07 Å, 3 Sr at 2.87 Å and 3 O at 2.94 Å, and lies 0.4 Å off the site.", "In HSE06 some of the charge is in a band at a charge of 0, so that state is left out.", "At a charge of 0 at least one starting structure didn't settle, or rearranged the whole cell, and is left out. At a charge of −1 the extra electrons spread widely from each of the search's usual starting structures that settled in PBEsol, whose conduction band lies too low. So three distorted starting structures were relaxed again at a k-point where that band lies 0.19 eV higher. The lowest structure that kept those electrons localised was relaxed in r²SCAN at the usual k-point, and kept them there too.", "These further numbers aren't settled. A state at a charge of 0 isn't counted, since some of the charge is in a band. If it is counted, then by HSE06's own states, at +1, 0 and −1, (+1/0) lies 0.80 eV inside the conduction band. The energy of so spread an electron depends on the cell. At its one k-point, the perfect crystal's lowest empty level lies 0.36 eV above the conduction-band bottom, and the electron gains up to 0.16 eV by exchange with itself.", "A shallow level's depth isn't the hybrid's own, since the model takes its mass and permittivity from the study in r²SCAN. HSE06 often makes so wide a gap too narrow, by a few tenths of an eV or, in the widest, by over 2 eV, so levels may lie further from one edge or both than is given, and one just inside the true gap may be missed.", "The remaining notes are on the crystal's structure and ground state.", "The crystal lies 7 meV per atom above another structure of this formula, one from the Materials Project in space group Pnma."]}, "run_times": {"this_property": ["Our DFT code, HSE06 single point with band energies (10 atoms, 75 k-points, bands at 2 k-points): 29 s on 16 vCPUs (AMD EPYC).", "Our DFT code, r²SCAN single point with band energies (10 atoms, 5×5×5 k-mesh, bands at 4 k-points): 9 s on 4 vCPUs (AMD EPYC).", "Our DFT code, r²SCAN DFPT Γ-point phonons, permittivity and Born charges with their ground state (10 atoms, 75 k-points, further k-points of its own for the field's response): 50 s on 4 vCPUs (Intel Xeon 6975P-C).", "pydefect, finite-size charge corrections, 14 runs: 1 to 3 s each on 4 vCPUs, summing to 30 s.", "Its runs, timed or not, include those on the perfect crystal, and the semilocal search for the defect's structures."]}}